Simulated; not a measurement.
{"formula": "CsH4F5", "space_group": "I4_1/a", "property": "refractive index and optical absorption", "method": {"name": "r²SCAN by independent particles, moved to HSE06's gap, without excitons, local fields, phonons or spin–orbit coupling", "program": "dft", "known_error": "In our tests on 54 crystals with direct gaps over 1.2 eV, it missed the refractive index measured below the gap by 3% on average, while Abbe numbers were about a quarter too high, and absorption near the edge was often only half the measured."}, "notes": ["The onsets rest on HSE06's gap, which is too narrow in such halides, and leave out excitons, which lower a real edge and so take back part of that error. In our tests on five, that gap lay from 1.5 eV under the measured edge of absorption to 0.3 above it.", "The remaining notes are on the crystal's structure and ground state.", "The gap of a halide in r²SCAN is typically 25 to 35% too narrow, by our tests."], "values": {"refractive_index_at_long_wavelengths": 1.32, "electronic_permittivity": 1.73, "refractive_index_at_589_nm": 1.32, "birefringence_at_long_wavelengths": 0.001, "birefringence_at_589_nm": 0.001, "abbe_number": 110, "onset_of_direct_absorption_at_1_per_μm_eV": 9.79, "onset_above_band_gap_eV": 0.23, "onset_of_direct_absorption_at_10_per_μm_eV": 10.48, "direct_absorption_at_589_nm_per_μm": 0, "efficiency_of_an_ideal_solar_cell_0.5_μm_thick_by_direct_absorption_percent": 0.0}, "structure": {"origin_choice": 2, "cell": {"a": 6.683, "c": 13.877}, "sites": [["Cs", "4a", 0, 0.25, 0.125], ["H", "16f", 0.1196, 0.1159, 0.6869], ["F", "4b", 0, 0.25, 0.625], ["F", "16f", 0.1972, 0.0238, 0.7256]], "relaxed_in": "r²SCAN", "starting_structure": "a guess, made by putting other elements into another crystal's structure, and relaxing or resizing it with learned potentials"}, "ground_state": {"method": "r²SCAN", "program": "dft", "energy_above_hull_meV_per_atom": 0, "magnetic_order": "none"}, "notes_on_the_results": {"notes": ["Every transition is moved up by 1.36 eV, which makes the least direct gap 9.66 eV, as in HSE06. The band gap in HSE06 is 9.57 eV, and without phonons nothing is absorbed between the two.", "The transition across r²SCAN's least direct gap, at Γ, is weak: its Kane energy 2|p|²/m is 0.58 eV, as a mean over polarisations (0.87 across c and 0.00 along c). That is summed over the 2 transitions within about 0.03 eV of the lowest. The first transition at that point whose mean Kane energy is 1 eV or more lies 0.54 eV higher.", "The polarisations' onsets lie close together: their spread, from where one reaches 1 per μm to where all do, is 0.03 eV.", "Up to 17 eV, the mean ε₂, smoothed by 0.1 eV, has peaks of 0.71 at 12.1 eV, 1.5 at 14.8 eV, 2.4 at 16.2 eV and 2.3 at 16.9 eV."]}, "run_times": {"this_property": ["HSE06 single point with band energies (20 atoms, 16 k-points, bands at 5 k-points): 11 s on 16 vCPUs (AMD EPYC).", "r²SCAN single point with independent-particle optics (20 atoms, 75 k-points, 127 bands, k·p interpolation between the k-points): 41 s on 4 vCPUs (AMD EPYC).", "r²SCAN single point with independent-particle optics (20 atoms, 75 k-points, 1 k-point for the optics, 52 empty bands): 17 s on 4 vCPUs (AMD EPYC).", "Together these used 6.8 vCPU-minutes."]}}